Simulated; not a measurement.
{"formula": "Bi", "space_group": "R-3m", "property": "relaxed structure and ground state", "method": {"name": "revPBE+D3", "program": "dft", "in_general": "The crystal is relaxed with density functional theory in a plane-wave PAW code, using revPBE+D3, with spin. That is revPBE, a GGA functional, with the D3(BJ) correction for dispersion forces. DFT starts from a learned potential's guess (PET-MAD or PET-OMat) where that lies near the starting structure, and from the starting structure too where the guess goes far. A few collinear magnetic orders are tried wherever a moment survives, and the relaxation keeps the starting symmetry unless such an order lowers it. All this is at 0 K, for perfectly ordered crystals, without zero-point energy, spin–orbit coupling or a Hubbard U."}, "values": {"volume_Å3_per_atom": 33.82, "density_g_per_cm3": 10.26, "formation_energy_eV_per_atom": 0.0, "band_gap_eV": 0.0, "magnetic_order": "none"}, "structure": {"cell": {"a": 4.513, "c": 11.506}, "sites": [["Bi", "6c", 0, 0, 0.2384]], "relaxed_in": "revPBE+D3", "starting_structure": "a measured one from the Crystallography Open Database", "before_relaxation": {"space_group": "R-3m", "cell": {"a": 4.546, "c": 11.862}, "sites": [["Bi", "6c", 0, 0, 0.2339]]}}, "measured": ["Measured at 298 K: a = 4.546 Å and c = 11.862 Å (Schiferl and Barrett, Journal of Applied Crystallography, 1969; COD 9009658). The relaxed volume is 4.4% smaller. In the measured cell, the relaxed fractional coordinates put every atom within 0.06 Å of its measured place."], "notes_on_the_results": {"notes": ["Relaxed Bi: space group R-3m, 2 atoms in the primitive cell, 33.82 Å³ per atom, 10.26 g/cm³", "Neighbours: Bi has 6 Bi (3 at 3.08 and 3 at 3.40 Å) [octahedron, uneven bonds, angles 83 to 94°].", "Formation energy: 0.000 eV per atom, from rhombohedral Bi (space group R-3m).", "Magnetism: no moments survive from a start with parallel spins.", "Band gap (revPBE+D3): none, as the valence and conduction bands overlap, by at least 0.34 eV. The density of states at the Fermi level, averaged over about 0.1 eV, is 0.10 per eV per atom."]}, "run_times": {"this_calculation": ["revPBE+D3 single point (2 atoms, 5×5×5 k-mesh, spin-polarised): 3 s on 4 vCPUs (AMD EPYC).", "revPBE+D3 relaxation, 3 runs (2 atoms): from 5 s (11×11×11 k-mesh, 2 steps) to 21 s (15×15×15 k-mesh, 6 steps) on 4 vCPUs (AMD EPYC), summing to 47 s.", "revPBE+D3 single point with band energies, 4 runs (2 atoms, 9×9×9 k-mesh): from 2 s (bands at 83 k-points) to 13 s (bands at 1,173 k-points) on 4 vCPUs (AMD EPYC), summing to 21 s.", "s-dftd3, D3 dispersion energies at several volumes (2 atoms): 1 s on 4 vCPUs (Intel Xeon).", "Together these used 4.8 vCPU-minutes."]}}